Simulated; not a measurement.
{"formula": "MnSnF4", "space_group": "P-1", "property": "relaxed structure and formation energy", "method": {"name": "r²SCAN+U (U = 1.7 eV on Mn)", "program": "dft", "known_error": "On oxides and halides with a U in our tests, it missed measured formation enthalpies by 0.03 eV per atom and volumes by 1% on average. Its competing phases and elements may have used any of our builds. Put on one zero, their energies agreed within 0.13 meV per atom in nine of ten, but about one magnetic run in fifty ended in another state."}, "notes": ["The values with spin–orbit coupling rest on a further run, with no atom moved and the spins started along c. All the others leave it out.", "The hull is built from a list of measured and predicted phases of these elements, in the same method. Most of those were relaxed by a learned potential and then loosely by DFT, which in a few left the potential's cell as it was.", "The energies of the metals with a U, and of O₂, F₂ and Cl₂, each have a shift that is fitted to measured formation enthalpies.", "In our tests on fluorides of Cr and Co, the method favoured the metal's higher valence by about 0.2 eV per metal atom, which bears on the energy above the hull.", "A label such as Mn1 counts that element's sites, in the structure's order.", "The formation energy is relative to Mn's fitted energy, grey Sn and F₂'s fitted energy.", "Our list of phases has no other structure of this formula, so none was compared.", "Its gap is called direct or indirect in the zone of the magnetic cell, which is twice as large as the crystal's primitive cell and folds its bands.", "In our tests on five chlorides and bromides, the gap in r²SCAN with a U was up to 1.5 eV too narrow. We have tested no fluoride, whose gap may be several eV too narrow.", "r²SCAN+U can choose the wrong magnetic order, or give one to a crystal that really has none."], "caution": "Some of these results are doubtful; see the notes after them.", "structure": {"cell": {"a": 5.192, "b": 5.552, "c": 6.847, "alpha": 71.22, "beta": 70.49, "gamma": 89.35}, "sites": [["Mn", "1a", 0, 0, 0], ["Mn", "1e", 0.5, 0.5, 0], ["Sn", "2i", 0.2253, 0.7336, 0.5615], ["F", "2i", 0.0246, 0.9883, 0.3095], ["F", "2i", 0.173, 0.4597, 0.3108], ["F", "2i", 0.2303, 0.3664, 0.8691], ["F", "2i", 0.3569, 0.8411, 0.8656]], "relaxed_in": "r²SCAN+U (U = 1.7 eV on Mn)", "before_relaxation": {"source": "a calculated one from the Alexandria database", "space_group": "P-1", "cell": {"a": 5.298, "b": 5.673, "c": 6.878, "alpha": 71.58, "beta": 70.53, "gamma": 89.61}, "sites": [["Mn", "1a", 0, 0, 0], ["Mn", "1e", 0.5, 0.5, 0], ["Sn", "2i", 0.2214, 0.7323, 0.5608], ["F", "2i", 0.0319, 0.9879, 0.3065], ["F", "2i", 0.1792, 0.4625, 0.31], ["F", "2i", 0.2425, 0.357, 0.8637], ["F", "2i", 0.3502, 0.8342, 0.861]]}}, "values": {"formation_energy_eV_per_atom": -2.668, "energy_above_hull_meV_per_atom": 18, "band_gap_eV": 3.41, "gap_is_direct": false, "least_direct_gap_eV": 3.43, "density_g_per_cm3": 4.73, "volume_Å3_per_atom": 14.59, "magnetic_order": "antiferromagnetic", "kind_of_order_is_decided_in_this_method": true, "net_moment_μB_per_formula_unit": 0.0, "formation_energy_with_spin_orbit_eV_per_atom": -2.662, "band_gap_with_spin_orbit_eV": 3.39, "dimensions_of_bonding": 3, "is_polar": false, "nearest_neighbours_Å": {"Mn–F": 2.07, "Sn–F": 2.11}, "neighbours": {"Mn1 and Mn2": "6 F at 2.07 to 2.18 Å [MnF₆ octahedron, angles 78 to 102°]", "Sn": "6 F at 2.11 to 2.71 Å [1 more F at 3.20 Å]", "F1": "1 Mn at 2.15 Å and 2 Sn at 2.22 and 2.38 Å", "F2": "2 Sn at 2.11 and 2.71 Å and 1 Mn at 2.18 Å", "F3 and F4": "2 Mn at 2.07 to 2.15 Å (127 to 130° apart) and 1 Sn at 2.42 to 2.63 Å"}, "shortest_distances_of_other_pairs_Å": {"Mn–Sn": 3.61, "Mn–Mn": 3.78, "Sn–Sn": 3.81}, "lowest_mixture_of_other_formulas": [{"formula": "MnF2", "space_group": "P4_2/mnm", "share_of_atoms": 0.5, "formation_energy_eV_per_atom": -2.953, "structure_is_from": "the Materials Project"}, {"formula": "SnF2", "space_group": "Pbcn", "share_of_atoms": 0.5, "formation_energy_eV_per_atom": -2.42, "structure_is_from": "our own calculations"}], "energy_above_that_mixture_meV_per_atom": 18}, "notes_on_the_results": {"notes": ["A learned potential took the relaxation's first steps, and DFT finished it. Its relaxation looked for no distortion of lower symmetry, except any that an order of spins or orbitals brings. A separate calculation of its harmonic phonons, in the same method, gave an imaginary mode. That may mean that the crystal would distort at 0 K, but in a metal or a magnet it can also be only an error of that calculation. These values are for the structure as given.", "Through its 6 F, each Mn shares edges with 2 Sn, and corners with 4 Mn (Mn–F–Mn 127 to 130°) and 4 Sn. Through its 6 F, Sn shares edges with 2 Mn and 2 Sn, and corners with 4 Mn.", "The SnF₂ in the mixture lies 4 meV per atom below a measured form, which is in space group C2/c (COD 1523455).", "The relaxed crystal is itself among the listed phases, one from Alexandria.", "Occupations of the d shells' natural orbitals, out of 1 for each spin, with U = 1.7 eV on Mn: Mn1, majority 1.00 × 3, 0.99 × 2 and minority 0.07, 0.06, 0.03, 0.02 × 2; Mn2, majority 1.00 × 3, 0.99 × 2 and minority 0.08, 0.06, 0.02 × 3."]}, "run_times": {"relaxation_and_ground_state": ["The learned potential PET-OMat, first guess at the structure, which DFT may not use (12 atoms): 9 s on 4 vCPUs (AMD EPYC).", "r²SCAN+U single point, 5 runs (12 atoms, spin-polarised): from 10 s (60 k-points, light settings) to 16 s (64 k-points, light settings) on 4 vCPUs (AMD EPYC), summing to 65 s.", "r²SCAN+U single point, 14 runs (spin-polarised): from 6 s (24 atoms, 32 k-points, light settings) to 25 s (24 atoms, 147 k-points) on 16 vCPUs (AMD EPYC), summing to 2.7 min.", "r²SCAN+U relaxation (12 atoms, 48 k-points, spin-polarised, 7 steps): 12 s on 16 vCPUs (AMD EPYC).", "r²SCAN+U single point with band energies, 3 runs (24 atoms, spin-polarised): from 10 s (18 k-points, bands at 14 k-points) to 46 s (147 k-points, bands at 107 k-points) on 16 vCPUs (AMD EPYC), summing to 86 s.", "r²SCAN+U+SOC single point with band energies (24 atoms, 18 k-points, bands at 14 k-points): 1.8 min on 16 vCPUs (AMD EPYC).", "Together these used 1.7 vCPU-hours."]}}